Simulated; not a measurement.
{"formula": "GeF2", "space_group": "Pnma", "property": "relaxed structure and formation energy", "method": {"name": "r²SCAN+rVV10", "program": "dft", "known_error": "On crystals of molecules or chains in our tests, it missed measured formation enthalpies by 0.07 eV per atom and volumes by 3% on average; but in 131 F-rich crystals, r²SCAN+rVV10, mostly without a U, made every volume smaller than the measured one, by 6% on average. Its competing phases and elements may have used any of our builds. Put on one zero, their energies agreed within 0.13 meV per atom in nine of ten, but about one magnetic run in fifty ended in another state."}, "notes": ["A learned potential took the relaxation's first steps, and DFT finished it. No distortion of lower symmetry was looked for, except any that an order of spins or orbitals brings, so the crystal may be unstable against one.", "The hull is built from a list of measured and predicted phases of these elements, in the same method. Most of those were relaxed by a learned potential and then loosely by DFT, which in a few left the potential's cell as it was.", "A label such as F1 counts that element's sites, in the structure's order.", "The formation energy is relative to diamond Ge and F₂ molecules.", "The gap of a halide in r²SCAN+rVV10 is typically 25 to 35% too narrow, by our tests."], "values": {"formation_energy_eV_per_atom": -2.195, "energy_above_hull_meV_per_atom": 28, "cohesive_energy_eV_per_atom": 4.14, "band_gap_eV": 4.47, "gap_is_direct": false, "least_direct_gap_eV": 4.72, "density_g_per_cm3": 3.97, "volume_Å3_per_atom": 15.43, "magnetic_order": "none", "dimensions_of_bonding": 1, "is_polar": false, "nearest_neighbours_Å": {"Ge–F": 1.82}, "neighbours": {"Ge": "3 F (1 at 1.82 and 2 at 1.96 Å) [GeF₃ trigonal pyramid]", "F1": "2 Ge at 1.96 Å (180° apart)", "F2": "1 Ge at 1.82 Å"}, "shortest_distances_of_other_pairs_Å": {"Ge–Ge": 3.81}, "lowest_mixture_of_other_formulas": [{"formula": "Ge3F8", "space_group": "P2_1/c", "share_of_atoms": 0.917, "formation_energy_eV_per_atom": -2.425, "structure_is_from": "the Materials Project"}, {"formula": "Ge", "share_of_atoms": 0.083}], "energy_above_that_mixture_meV_per_atom": 28}, "measured": ["Measured on GeF2 (P212121): cohesive energy 4.19 eV per atom (heats of formation).", "Measured on GeF2 (orthorhombic, P212121): density 3.64 g/cm³ (298 K).", "Measured on GeF2 (P212121): formation enthalpy -157.35 kcal/mol, or -2.2745 eV/atom (298 K).", "Measured on GeF2 (P212121): formation enthalpy -157.35 kcal/mol (298 K).", "Measured on GeF2 (P212121): volume 16.73 Å³/atom (diffraction)."], "structure": {"cell": {"a": 8.271, "b": 5.224, "c": 4.285}, "sites": [["Ge", "4c", 0.1131, 0.25, 0.2612], ["F", "4a", 0, 0, 0], ["F", "4c", 0.2781, 0.25, 0.9819]], "relaxed_in": "r²SCAN+rVV10", "before_relaxation": {"source": "a calculated one from the Materials Project", "space_group": "Pnma", "cell": {"a": 8.298, "b": 5.257, "c": 4.344}, "sites": [["Ge", "4c", 0.1133, 0.25, 0.2568], ["F", "4a", 0, 0, 0], ["F", "4c", 0.2787, 0.25, 0.9795]]}}, "notes_on_the_results": {"notes": ["Through its 3 F, Ge shares corners with 2 Ge (Ge–F–Ge 180°).", "The strongest bonds, judged by their lengths, form chains, and the shortest contact between those is Ge–F at 2.92 Å.", "Another structure of this formula, a measured one (COD 1528938) in space group P2_12_12_1, lies 7 meV per atom below the crystal. That structure has a formation energy of −2.202 eV per atom and 15.2 Å³ per atom, and is listed with 12 atoms in its primitive cell. On its own mesh of k-points, that structure's gap is 4.5 eV in r²SCAN+rVV10.", "No moments survive from a start with parallel spins.", "The band gap is indirect, from Γ to a point near k = (0, 0.32, 0). The least direct gap lies at a point near k = (0, 0.19, 0). Here k is in the reciprocal axes of the conventional cell."]}, "run_times": {"relaxation_and_ground_state": ["r²SCAN+rVV10 single point (12 atoms, 48 k-points, spin-polarised): 11 s on 4 vCPUs (AMD EPYC).", "r²SCAN+rVV10 relaxation (12 atoms, 48 k-points, 9 steps): 17 s on 4 vCPUs (AMD EPYC).", "r²SCAN+rVV10 relaxation (12 atoms, 210 k-points, 2 steps): 4 s on 16 vCPUs (AMD EPYC).", "r²SCAN+rVV10 single point with band energies (12 atoms, 48 k-points, bands at 67 k-points): 4 s on 16 vCPUs (AMD EPYC).", "r²SCAN+rVV10 single point with band energies (12 atoms, 48 k-points, bands at 18 k-points): 8 s on 4 vCPUs (AMD EPYC).", "Together these used 4.5 vCPU-minutes."]}}